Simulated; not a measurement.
{"formula": "Ge5Se4S", "space_group": "C2/m", "property": "optical response and colour of a metal", "method": {"name": "r²SCAN", "program": "dft", "known_error": "In our tests on 21 metals, its reflectance near 633 nm missed the measured one by 4 percentage points in the median, but by 19 to 28 in copper, TiN and AuAl₂, and in an earlier test by 38 in VN."}, "notes": ["The spectrum is that of independent particles, without local fields or spin–orbit coupling. The free electrons' damping isn't calculated, but taken as 0.1 eV. The transitions between bands are smeared by 0.1 eV, and their lifetimes, which would smooth peaks and dips, are left out.", "A reflectance is a flat surface's at normal incidence, and the colour is that of its mirror reflection in daylight. They and ε are means over polarisations. The film is free-standing and has that mean ε, and the sunlight is AM1.5G. The sphere is far smaller than the wavelength, and a value for a range is a mean over photon energy. The dip is the lowest clear local minimum from 390 to 750 nm, and its place is only rough."], "caution": "Some of these results are doubtful; see the notes after them.", "values": {"unscreened_plasma_energy_of_free_electrons_eV": null, "polarisation_of_plasmon_and_onset": "none, as they are those of the mean ε", "lowest_plasmon_eV": null, "interband_onset_eV": null, "reflectance_percent": {"450 nm": 71, "550 nm": 73, "633 nm": 66, "650 nm": 65}, "permittivity_at_633_nm": {"ε1": 21, "ε2": 59}, "dip_in_reflectance": {"wavelength_nm": 410, "reflectance_percent": 65}, "interband_ε2": {"0.5 eV": 8.3, "0.75 eV": 15, "1 eV": 23, "1.25 eV": 37, "1.5 eV": 51, "2 eV": 61, "3 eV": 22, "5 eV": 3.6}, "colour_CIELAB": {"L*": 88, "a*": -6, "b*": 0, "C*": 6}, "sunlight_absorbed_by_an_opaque_piece_percent": 34, "daylight_through_a_10_nm_film_percent": 5, "width_of_hyperbolic_range_eV": 0.0, "absorption_of_a_small_sphere_in_water_um2_per_um3": {"400 to 700 nm": 6.7, "700 to 1350 nm": 1.5}, "mean_interband_ε2_from_800_to_2500_nm": 28}, "structure": {"cell": {"a": 13.07, "b": 3.947, "c": 9.663, "beta": 119.5}, "sites": [["Ge", "2a", 0, 0, 0], ["Ge", "4i", 0.1965, 0, 0.7944], ["Ge", "4i", 0.4025, 0, 0.5953], ["Se", "4i", 0.1983, 0, 0.3027], ["Se", "4i", 0.3979, 0, 0.0983], ["S", "2c", 0, 0, 0.5]], "relaxed_in": "r²SCAN", "starting_structure": "a calculated one from the Alexandria database"}, "ground_state": {"method": "r²SCAN", "program": "dft", "energy_above_hull_meV_per_atom": 120, "magnetic_order": "none"}, "notes_on_the_results": {"notes": ["In this method it is a semimetal, whose few free carriers depend on how the Fermi level is smeared. Their plasma energy comes out about 0.2 eV, which is too rough to count as a value, and the plasmon gets none either.", "Up to 8 eV, the mean ε₂ of the transitions between bands has a local peak of 67 at 2.2 eV. It is already over 1 at 0.3 eV, the lowest energy that is looked at, so no onset is given.", "The absorption of a small sphere of it in water has no strong, clear peak between 0.5 and 5 eV, but rises to 90 μm² per μm³ by 5 eV. The sphere's plasmon needs ε₁ near −3.5 and a small ε₂.", "From 7.16 eV to 7.60 eV, ε₁ is negative for one polarisation and positive for another. But to count as hyperbolic it has to be larger in size than ε₂ in both, and no such range is 0.05 eV wide. Within that stretch it comes nearest at 7.57 eV, where ε is −0.13 + 4.1i at 49° from c and 0.13 + 4.2i at 19° from a.", "The remaining notes are on the crystal's structure and ground state.", "The ground state's bands, in r²SCAN, touch or overlap only slightly, and that functional can close a real gap."]}, "run_times": {"this_property": ["r²SCAN single point with independent-particle optics (10 atoms, 144 k-points, 62 empty bands): 59 min on 4 vCPUs (AMD EPYC)."]}}